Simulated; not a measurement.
{"material": "amorphous W₆₁Si₂₇Mg₁₂", "family": "amorphous metals", "design": {"base": "W", "second": "Si", "second_percent": 27, "third": "Mg", "third_percent": 12, "fourth": null, "fourth_percent": 0}, "nominal_atomic_percent": {"Mg": 12.0, "Si": 27.0, "W": 61.0}, "method": "One cell of this glass, which learned potentials quenched from the melt and DFT then relaxed. One cell's values scatter about the glass's. So fast a quench leaves more disorder than a real glass has, and the composition may really crystallise or unmix. VASP then calculated the cells in r²SCAN at one k-point, without spin. A cell counts as relaxed if no force is over 0.15 eV/Å. For the moduli, our DFT code relaxed the atoms of this cell further, to a tolerance of 0.01 eV/Å, in r²SCAN at one k-point, at VASP's volume and with spin treated as in VASP. No atom moved by more than 0.04 Å. Our DFT code then relaxed the atoms again under each of six strains, at ±1%. A cell gives no moduli if an atom then moves by over 0.15 Å. One k-point is coarse for a metal, so a finer mesh could move the moduli either way. The moduli are Voigt's averages, an upper bound. Neighbours are counted within the mean of their solid-angle shells, and their means are over the atoms. The mean bond length averages each kind of bond's median. The formation energy is from the elements' crystals and molecules, whose runs had their own cutoff and k-meshes, with no correction.", "check_against_measurements": {"summary": "Against measurements on amorphous metals, this method's mean error, and its root-mean-square error in a change, were: density 3% high and 9% (31 cases); Young's modulus 9% low and 17% (58 cases, and 2 with no value). Over amorphous materials of all sorts, they were 1% high and 2% for 50 bond lengths, and 1% high and 13% for 53 coordination numbers. No formation energy or thermal conductivity was compared. Magnetisations were compared almost only for alloys rich in Fe, Co and Ni. The spins start parallel, so a dilute alloy can keep a moment here and really be no ferromagnet, as Co₄₅Y₅₅ did, with 0.12 T. Moduli for which DFT relaxed the atoms under strain, as here, weren't compared with measurements. In those that were, a learned potential proposed how the atoms shift, which relaxes them less fully, and so gives stiffer values. So this record's method is probably further below measured moduli, on average, than that comparison shows.", "properties": {"density": {"bar": "missed, with an error in a change of 9%, against a bar of 5.5% and 80% for predicting no change", "least_change_taken_as_resolved": "10%"}, "Young's modulus": {"bar": "unchecked", "least_change_taken_as_resolved": "22%"}}}, "atoms_in_the_cell": {"Mg": 12, "Si": 27, "W": 61}, "density_g_per_cm3": 12.682, "youngs_modulus_gpa": 152.938, "mean_coordination": 11.96, "mean_bond_length_angstrom": 2.817, "formation_energy_ev_per_atom": 0.214, "bulk_modulus_gpa": 173.853, "shear_modulus_gpa": 56.502, "failures": [], "structure_from_the_learned_potential": {"cubic_cell_side_angstrom": 11.743, "positions_angstrom": {"Mg": [[4.203, 11.181, 7.396], [4.838, 10.025, 0.823], [7.794, 8.93, 9.093], [7.758, 2.377, 8.742], [4.439, 2.517, 8.334], [6.754, 1.568, 6.047], [6.555, 4.568, 7.492], [6.807, 10.154, 6.379], [8.672, 11.722, 9.489], [1.639, 3.441, 10.169], [6.16, 3.142, 0.847], [5.759, 11.625, 10.0]], "Si": [[7.453, 4.636, 3.109], [0.006, 3.814, 0.504], [1.068, 4.762, 7.945], [5.479, 1.876, 3.543], [10.45, 0.163, 11.43], [8.157, 8.353, 4.465], [1.716, 1.788, 4.879], [9.984, 1.379, 7.162], [4.945, 5.025, 2.482], [0.768, 0.38, 2.916], [8.287, 1.687, 0.608], [7.382, 11.559, 4.067], [9.73, 10.423, 5.519], [2.475, 11.194, 0.453], [4.81, 8.881, 3.328], [11.612, 7.887, 11.651], [1.571, 11.542, 8.038], [5.732, 4.175, 10.049], [8.233, 10.69, 0.715], [11.471, 8.6, 6.375], [4.765, 6.087, 6.269], [2.39, 10.706, 5.278], [4.301, 7.589, 10.799], [2.822, 2.859, 0.957], [4.456, 1.064, 0.247], [10.221, 1.839, 4.484], [2.136, 5.246, 2.089]], "W": [[4.05, 7.246, 1.568], [8.51, 6.75, 2.456], [2.585, 9.958, 2.782], [6.584, 5.92, 0.771], [9.157, 8.284, 6.705], [9.691, 11.352, 3.176], [6.085, 6.832, 3.948], [1.131, 7.675, 2.314], [6.733, 7.419, 6.876], [3.317, 0.883, 2.526], [9.898, 8.793, 1.845], [2.747, 0.819, 10.047], [4.041, 4.896, 0.006], [1.691, 2.274, 7.556], [6.416, 6.562, 9.659], [8.044, 2.211, 3.216], [0.595, 10.305, 10.191], [10.591, 7.359, 4.216], [7.128, 8.343, 0.181], [6.436, 0.439, 1.71], [1.812, 9.217, 7.513], [8.916, 3.509, 6.163], [1.664, 7.488, 9.474], [3.42, 6.337, 4.067], [10.731, 10.519, 7.944], [4.193, 8.644, 5.699], [0.007, 3.327, 5.804], [7.086, 9.506, 2.59], [4.434, 8.058, 8.272], [8.311, 5.906, 5.322], [9.078, 4.268, 1.098], [11.1, 5.492, 10.323], [0.132, 10.331, 1.153], [0.824, 3.016, 2.85], [3.042, 4.139, 6.198], [3.61, 5.525, 9.112], [9.796, 9.541, 10.918], [3.222, 10.004, 9.804], [0.022, 9.882, 3.877], [4.887, 11.176, 4.4], [5.674, 4.109, 4.814], [2.365, 6.591, 6.891], [10.824, 7.952, 8.991], [10.942, 5.897, 6.511], [8.871, 6.073, 8.281], [0.061, 0.135, 5.84], [0.877, 1.344, 0.26], [3.981, 1.666, 5.533], [11.549, 1.13, 9.243], [8.23, 4.566, 10.335], [2.297, 8.75, 0.16], [9.116, 6.895, 11.24], [11.11, 5.912, 1.711], [3.313, 3.495, 3.588], [10.109, 2.614, 10.83], [10.631, 3.562, 8.388], [1.787, 6.077, 11.541], [1.595, 8.104, 4.943], [10.061, 4.426, 3.788], [0.906, 5.401, 4.352], [10.462, 1.834, 1.861]]}}, "structure_relaxed_by_dft": {"cubic_cell_side_angstrom": 11.71, "positions_angstrom": {"Mg": [[4.313, 11.053, 7.279], [4.764, 9.964, 0.523], [7.427, 8.833, 9.369], [7.901, 2.14, 8.765], [4.439, 2.434, 8.227], [6.655, 1.59, 6.091], [6.533, 4.529, 7.541], [6.892, 10.165, 6.337], [8.995, 11.178, 9.282], [1.646, 3.463, 10.181], [5.91, 3.008, 1.071], [5.726, 11.67, 9.725]], "Si": [[7.403, 4.593, 3.13], [0.001, 3.871, 0.42], [1.126, 4.866, 8.051], [5.462, 1.893, 3.607], [10.332, 0.17, 11.502], [8.262, 8.371, 4.469], [1.803, 2.209, 4.734], [10.013, 1.324, 7.086], [4.989, 5.106, 2.447], [0.806, 0.475, 3.064], [8.228, 1.726, 0.609], [7.4, 11.622, 4.13], [9.616, 10.683, 5.508], [2.411, 11.161, 0.409], [5.065, 8.926, 3.03], [11.486, 7.876, 11.633], [1.72, 11.603, 8.156], [5.673, 3.968, 10.077], [7.29, 10.551, 0.008], [11.69, 8.079, 6.775], [4.774, 6.093, 6.241], [2.583, 10.734, 5.152], [4.117, 7.581, 10.644], [2.907, 2.788, 0.767], [4.503, 0.98, 0.191], [10.086, 1.721, 4.575], [2.122, 5.35, 2.063]], "W": [[4.046, 7.246, 1.411], [8.598, 6.62, 2.528], [2.722, 9.896, 2.716], [6.676, 5.544, 0.683], [9.214, 8.42, 6.747], [9.631, 11.338, 3.11], [6.172, 6.908, 3.733], [1.123, 7.744, 2.333], [6.755, 7.436, 6.868], [3.339, 0.91, 2.432], [10.099, 8.619, 2.141], [2.766, 0.868, 10.079], [4.008, 4.941, 0.008], [1.681, 2.368, 7.634], [6.252, 6.421, 9.726], [8.007, 2.203, 3.234], [0.38, 10.339, 10.162], [10.681, 7.237, 4.407], [6.786, 8.019, 0.525], [6.431, 0.438, 1.72], [1.975, 9.382, 7.264], [8.846, 3.45, 6.207], [1.375, 7.5, 9.301], [3.446, 6.336, 4.077], [11.052, 10.488, 7.543], [4.303, 8.6, 5.524], [11.635, 3.25, 5.823], [7.445, 9.671, 2.509], [4.352, 8.009, 8.185], [8.288, 5.891, 5.373], [9.127, 4.194, 1.154], [10.999, 5.558, 10.203], [0.116, 10.39, 1.304], [0.852, 3.076, 2.681], [3.031, 4.147, 6.181], [3.615, 5.433, 9.061], [9.51, 9.531, 11.536], [3.05, 9.936, 9.631], [0.056, 9.991, 4.146], [4.916, 11.108, 4.234], [5.6, 4.119, 4.826], [2.36, 6.661, 6.83], [10.44, 8.208, 9.217], [10.778, 5.764, 6.639], [8.71, 6.197, 8.343], [0.604, 0.421, 5.977], [0.843, 1.358, 0.286], [3.89, 1.508, 5.461], [11.472, 1.094, 9.211], [8.168, 4.465, 10.258], [2.163, 8.758, 0.099], [8.958, 6.853, 11.236], [11.095, 5.873, 1.769], [3.383, 3.529, 3.36], [10.064, 2.608, 10.825], [10.641, 3.557, 8.378], [1.702, 6.094, 11.438], [1.715, 8.171, 4.801], [10.029, 4.329, 3.865], [0.939, 5.338, 4.366], [10.434, 1.837, 1.926]]}}, "run_times": ["tight r²SCAN relaxation in our DFT code, 6 runs (100 atoms): 28 to 76 s each on 16 vCPUs (AMD EPYC, Intel Xeon).", "r²SCAN relaxations in our DFT code at a strain of each sign, 18 runs (100 atoms): 44 to 158 s each on 16 vCPUs (AMD EPYC, Intel Xeon)."]}